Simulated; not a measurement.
{"material": "amorphous Dy₂O₃ on GaN", "family": "amorphous insulators on GaN and silicon carbide", "design": {"channel": "GaN", "host": "Dy", "guest": null, "share": 0.3, "nitrogen": 0}, "what": "one periodic stack of amorphous Dy₂O₃ and GaN(0001), with two interfaces", "formula": "Dy40Ga120H18N120O69", "method": "Quenched from the melt with the learned potential PET-MAD, and partly relaxed in r²SCAN (our DFT code) with the channel's inner planes held. The barriers use this stack's line-up, HSE06 edges for the channel, and dielectric-dependent PBE0 edges for the vibrating glass. The channel is two mirrored halves, whose backs are capped with hydrogen and face each other across a gap.", "check_against_measurements": {"summary": "Barriers for holes were compared with 18 photoemission values from three groups, mostly of simple oxides on GaN. A change of insulator within one group's values was 0.63 eV off, against 1.03 eV for predicting no change, but among the metal oxides alone it was hardly better than predicting no change. Barriers for electrons failed the same check (1.6 eV off, no better than no change), and oxynitrides, the interface's own dipole and the other properties are unchecked.", "properties": {"barrier for holes": {"bar": "missed, with an error in a change of 0.63 eV, where 0.5 was allowed and predicting no change gives 1.03", "least_change_taken_as_resolved": "0.65 eV"}}, "failed": {"barrier for electrons": "an error in a change of 1.63 eV, against a bar of 0.50 and 1.60 for predicting no change"}}, "known_limit": "Against 12 measured cases on GaN and SiC, ten of this method's conduction edges were within about 0.8 eV, as often high as low. MgO's was about 3 eV too low, and that of an oxide of Al and Ti 1.5 eV too high. So a change in the barrier for electrons between insulators was no better than predicting none. Where our DFT code holds a lanthanide's 4f shell in the core, it uses pslibrary's PAW files with an added f projector. That projector was set by agreement with VASP, so a repeat in VASP isn't wholly independent.", "caveats": ["The learned potential treated Dy as Y. DFT has Dy with its 4f shell in the core, so the edges leave out any 4f levels.", "By our own rule, a cell is partly crystallised if its cations' strongest Bragg peak is over half a perfect crystal's. Glassy ones have 0.15 to 0.4 of it, and some lie between.", "The hybrid's gaps of these glasses can miss those of real films by about 2 eV either way. Silica's is 9.9 eV against a measured 8.9 (Afanas'ev and Stesmans, 2000), and MgO's barriers on GaN are 2.3 eV for holes and 0.1 for electrons, against a measured 1.2 and 2.8 (Supardan and colleagues, 2019)."], "quench_ps": 13.8, "partly_crystallised": false, "strongest_bragg_peak_of_the_cations": 0.26, "barriers_ev": {"electrons": 1.256, "holes": 0.999}, "r2scan_gap_at_one_k_point_ev": 1.981, "largest_force_left_ev_angstrom": 0.074, "structure_from_learned_potential": {"lattice_angstrom": [[9.567, 5.524, 0.0], [-9.567, 5.524, 0.0], [0.0, 0.0, 45.947]], "sites_fractional": [["Ga", 0.0038, 0.5028, 0.6106], ["Ga", 0.1718, 0.8359, 0.6103], ["Ga", 0.003, 0.0017, 0.612], ["Ga", 0.1693, 0.3345, 0.6116], ["Ga", 0.3391, 0.6704, 0.6105], ["Ga", 0.3355, 0.1676, 0.6119], ["Ga", 0.5034, 0.5019, 0.6121], ["Ga", 0.6707, 0.837, 0.609], ["Ga", 0.504, 0.0016, 0.6107], ["Ga", 0.6717, 0.3371, 0.6103], ["Ga", 0.8388, 0.6691, 0.6091], ["Ga", 0.8375, 0.1693, 0.6103], ["N", 0.1714, 0.6689, 0.5968], ["N", 0.3371, 0.0033, 0.5968], ["N", 0.1688, 0.1675, 0.5977], ["N", 0.3372, 0.5019, 0.5975], ["N", 0.5027, 0.8356, 0.5961], ["N", 0.5029, 0.3356, 0.5975], ["N", 0.669, 0.6673, 0.5968], ["N", 0.8391, 0.0033, 0.5965], ["N", 0.6701, 0.1692, 0.5969], ["N", 0.8372, 0.5012, 0.596], ["N", 0.0054, 0.8378, 0.5966], ["N", 0.0044, 0.3355, 0.5967], ["Ga", 0.1673, 0.6669, 0.5543], ["Ga", 0.3339, 0.0008, 0.5544], ["Ga", 0.1669, 0.1667, 0.5548], ["Ga", 0.3339, 0.5001, 0.5547], ["Ga", 0.4999, 0.8336, 0.5539], ["Ga", 0.5002, 0.3336, 0.5547], ["Ga", 0.6664, 0.6661, 0.5542], ["Ga", 0.8347, 0.0008, 0.5541], ["Ga", 0.6671, 0.1669, 0.5543], ["Ga", 0.8339, 0.4998, 0.5539], ["Ga", 0.0011, 0.8346, 0.5542], ["Ga", 0.0009, 0.3336, 0.5544], ["N", 0.0, 0.5, 0.5402], ["N", 0.1667, 0.8333, 0.5402], ["N", 0.0, 0.0, 0.5402], ["N", 0.1667, 0.3333, 0.5402], ["N", 0.3333, 0.6667, 0.5402], ["N", 0.3333, 0.1667, 0.5402], ["N", 0.5, 0.5, 0.5402], ["N", 0.6667, 0.8333, 0.5402], ["N", 0.5, 0.0, 0.5402], ["N", 0.6667, 0.3333, 0.5402], ["N", 0.8333, 0.6667, 0.5402], ["N", 0.8333, 0.1667, 0.5402], ["Ga", 0.0, 0.5, 0.4976], ["Ga", 0.1667, 0.8333, 0.4976], ["Ga", 0.0, 0.0, 0.4976], ["Ga", 0.1667, 0.3333, 0.4976], ["Ga", 0.3333, 0.6667, 0.4976], ["Ga", 0.3333, 0.1667, 0.4976], ["Ga", 0.5, 0.5, 0.4976], ["Ga", 0.6667, 0.8333, 0.4976], ["Ga", 0.5, 0.0, 0.4976], ["Ga", 0.6667, 0.3333, 0.4976], ["Ga", 0.8333, 0.6667, 0.4976], ["Ga", 0.8333, 0.1667, 0.4976], ["N", 0.1667, 0.6667, 0.4837], ["N", 0.3333, 1.0, 0.4837], ["N", 0.1667, 0.1667, 0.4837], ["N", 0.3333, 0.5, 0.4837], ["N", 0.5, 0.8333, 0.4837], ["N", 0.5, 0.3333, 0.4837], ["N", 0.6667, 0.6667, 0.4837], ["N", 0.8333, 1.0, 0.4837], ["N", 0.6667, 0.1667, 0.4837], ["N", 0.8333, 0.5, 0.4837], ["N", 0.0, 0.8333, 0.4837], ["N", 1.0, 0.3333, 0.4837], ["Ga", 0.1667, 0.6667, 0.4411], ["Ga", 0.3333, 1.0, 0.4411], ["Ga", 0.1667, 0.1667, 0.4411], ["Ga", 0.3333, 0.5, 0.4411], ["Ga", 0.5, 0.8333, 0.4411], ["Ga", 0.5, 0.3333, 0.4411], ["Ga", 0.6667, 0.6667, 0.4411], ["Ga", 0.8333, 1.0, 0.4411], ["Ga", 0.6667, 0.1667, 0.4411], ["Ga", 0.8333, 0.5, 0.4411], ["Ga", 0.0, 0.8333, 0.4411], ["Ga", 1.0, 0.3333, 0.4411], ["N", 0.0, 0.5, 0.4271], ["N", 0.1667, 0.8333, 0.4271], ["N", 0.0, 0.0, 0.4271], ["N", 0.1667, 0.3333, 0.4271], ["N", 0.3333, 0.6667, 0.4271], ["N", 0.3333, 0.1667, 0.4271], ["N", 0.5, 0.5, 0.4271], ["N", 0.6667, 0.8333, 0.4271], ["N", 0.5, 0.0, 0.4271], ["N", 0.6667, 0.3333, 0.4271], ["N", 0.8333, 0.6667, 0.4271], ["N", 0.8333, 0.1667, 0.4271], ["Ga", 0.0, 0.5, 0.3845], ["Ga", 0.1667, 0.8333, 0.3845], ["Ga", 0.0, 0.0, 0.3845], ["Ga", 0.1667, 0.3333, 0.3845], ["Ga", 0.3333, 0.6667, 0.3845], ["Ga", 0.3333, 0.1667, 0.3845], ["Ga", 0.5, 0.5, 0.3845], ["Ga", 0.6667, 0.8333, 0.3845], ["Ga", 0.5, 0.0, 0.3845], ["Ga", 0.6667, 0.3333, 0.3845], ["Ga", 0.8333, 0.6667, 0.3845], ["Ga", 0.8333, 0.1667, 0.3845], ["N", 0.1667, 0.6667, 0.3706], ["N", 0.3333, 1.0, 0.3706], ["N", 0.1667, 0.1667, 0.3706], ["N", 0.3333, 0.5, 0.3706], ["N", 0.5, 0.8333, 0.3706], ["N", 0.5, 0.3333, 0.3706], ["N", 0.6667, 0.6667, 0.3706], ["N", 0.8333, 1.0, 0.3706], ["N", 0.6667, 0.1667, 0.3706], ["N", 0.8333, 0.5, 0.3706], ["N", 0.0, 0.8333, 0.3706], ["N", 1.0, 0.3333, 0.3706], ["H", 0.3333, 1.0, 0.3484], ["H", 0.1667, 0.1667, 0.3484], ["H", 0.3333, 0.5, 0.3484], ["H", 0.5, 0.8333, 0.3484], ["H", 0.6667, 0.6667, 0.3484], ["H", 0.6667, 0.1667, 0.3484], ["H", 0.8333, 0.5, 0.3484], ["H", 0.0, 0.8333, 0.3484], ["H", 1.0, 0.3333, 0.3484], ["Ga", 0.0012, 0.5065, 0.9991], ["Ga", 0.1614, 0.839, 0.9998], ["Ga", 0.0012, 0.0039, 0.003], ["Ga", 0.1674, 0.3312, 0.9999], ["Ga", 0.3304, 0.6707, 0.9962], ["Ga", 0.3339, 0.1659, 0.0006], ["Ga", 0.4989, 0.5006, 0.0072], ["Ga", 0.6692, 0.8325, 0.9988], ["Ga", 0.497, 0.9966, 0.9971], ["Ga", 0.6677, 0.3355, 0.9975], ["Ga", 0.8297, 0.6597, 0.0022], ["Ga", 0.8326, 0.1674, 0.0074], ["N", 0.1676, 0.6715, 0.0133], ["N", 0.3353, 0.9999, 0.014], ["N", 0.1702, 0.1694, 0.0156], ["N", 0.3319, 0.5042, 0.013], ["N", 0.5004, 0.8323, 0.0121], ["N", 0.5029, 0.3349, 0.0142], ["N", 0.6652, 0.6672, 0.0153], ["N", 0.8297, 0.9995, 0.0154], ["N", 0.663, 0.1656, 0.0128], ["N", 0.8319, 0.4938, 0.0148], ["N", 0.9931, 0.8319, 0.0155], ["N", 0.0012, 0.3361, 0.0136], ["Ga", 0.1674, 0.6679, 0.0557], ["Ga", 0.3336, 0.9992, 0.0561], ["Ga", 0.1677, 0.1673, 0.0571], ["Ga", 0.3318, 0.5015, 0.0566], ["Ga", 0.4996, 0.8331, 0.0551], ["Ga", 0.5007, 0.332, 0.0571], ["Ga", 0.6681, 0.6684, 0.0576], ["Ga", 0.8325, 0.9983, 0.0577], ["Ga", 0.6637, 0.1661, 0.0565], ["Ga", 0.8332, 0.4985, 0.0566], ["Ga", 0.9999, 0.8329, 0.0571], ["Ga", 0.0017, 0.3357, 0.0569], ["N", 0.0, 0.5, 0.0705], ["N", 0.1667, 0.8333, 0.0705], ["N", 0.0, 0.0, 0.0705], ["N", 0.1667, 0.3333, 0.0705], ["N", 0.3333, 0.6667, 0.0705], ["N", 0.3333, 0.1667, 0.0705], ["N", 0.5, 0.5, 0.0705], ["N", 0.6667, 0.8333, 0.0705], ["N", 0.5, 0.0, 0.0705], ["N", 0.6667, 0.3333, 0.0705], ["N", 0.8333, 0.6667, 0.0705], ["N", 0.8333, 0.1667, 0.0705], ["Ga", 0.0, 0.5, 0.113], ["Ga", 0.1667, 0.8333, 0.113], ["Ga", 0.0, 0.0, 0.113], ["Ga", 0.1667, 0.3333, 0.113], ["Ga", 0.3333, 0.6667, 0.113], ["Ga", 0.3333, 0.1667, 0.113], ["Ga", 0.5, 0.5, 0.113], ["Ga", 0.6667, 0.8333, 0.113], ["Ga", 0.5, 0.0, 0.113], ["Ga", 0.6667, 0.3333, 0.113], ["Ga", 0.8333, 0.6667, 0.113], ["Ga", 0.8333, 0.1667, 0.113], ["N", 0.1667, 0.6667, 0.127], ["N", 0.3333, 1.0, 0.127], ["N", 0.1667, 0.1667, 0.127], ["N", 0.3333, 0.5, 0.127], ["N", 0.5, 0.8333, 0.127], ["N", 0.5, 0.3333, 0.127], ["N", 0.6667, 0.6667, 0.127], ["N", 0.8333, 1.0, 0.127], ["N", 0.6667, 0.1667, 0.127], ["N", 0.8333, 0.5, 0.127], ["N", 0.0, 0.8333, 0.127], ["N", 1.0, 0.3333, 0.127], ["Ga", 0.1667, 0.6667, 0.1696], ["Ga", 0.3333, 1.0, 0.1696], ["Ga", 0.1667, 0.1667, 0.1696], ["Ga", 0.3333, 0.5, 0.1696], ["Ga", 0.5, 0.8333, 0.1696], ["Ga", 0.5, 0.3333, 0.1696], ["Ga", 0.6667, 0.6667, 0.1696], ["Ga", 0.8333, 1.0, 0.1696], ["Ga", 0.6667, 0.1667, 0.1696], ["Ga", 0.8333, 0.5, 0.1696], ["Ga", 0.0, 0.8333, 0.1696], ["Ga", 1.0, 0.3333, 0.1696], ["N", 0.0, 0.5, 0.1835], ["N", 0.1667, 0.8333, 0.1835], ["N", 0.0, 0.0, 0.1835], ["N", 0.1667, 0.3333, 0.1835], ["N", 0.3333, 0.6667, 0.1835], ["N", 0.3333, 0.1667, 0.1835], ["N", 0.5, 0.5, 0.1835], ["N", 0.6667, 0.8333, 0.1835], ["N", 0.5, 0.0, 0.1835], ["N", 0.6667, 0.3333, 0.1835], ["N", 0.8333, 0.6667, 0.1835], ["N", 0.8333, 0.1667, 0.1835], ["Ga", 0.0, 0.5, 0.2261], ["Ga", 0.1667, 0.8333, 0.2261], ["Ga", 0.0, 0.0, 0.2261], ["Ga", 0.1667, 0.3333, 0.2261], ["Ga", 0.3333, 0.6667, 0.2261], ["Ga", 0.3333, 0.1667, 0.2261], ["Ga", 0.5, 0.5, 0.2261], ["Ga", 0.6667, 0.8333, 0.2261], ["Ga", 0.5, 0.0, 0.2261], ["Ga", 0.6667, 0.3333, 0.2261], ["Ga", 0.8333, 0.6667, 0.2261], ["Ga", 0.8333, 0.1667, 0.2261], ["N", 0.1667, 0.6667, 0.24], ["N", 0.3333, 1.0, 0.24], ["N", 0.1667, 0.1667, 0.24], ["N", 0.3333, 0.5, 0.24], ["N", 0.5, 0.8333, 0.24], ["N", 0.5, 0.3333, 0.24], ["N", 0.6667, 0.6667, 0.24], ["N", 0.8333, 1.0, 0.24], ["N", 0.6667, 0.1667, 0.24], ["N", 0.8333, 0.5, 0.24], ["N", 0.0, 0.8333, 0.24], ["N", 1.0, 0.3333, 0.24], ["H", 0.3333, 1.0, 0.2622], ["H", 0.1667, 0.1667, 0.2622], ["H", 0.3333, 0.5, 0.2622], ["H", 0.5, 0.8333, 0.2622], ["H", 0.6667, 0.6667, 0.2622], ["H", 0.6667, 0.1667, 0.2622], ["H", 0.8333, 0.5, 0.2622], ["H", 0.0, 0.8333, 0.2622], ["H", 1.0, 0.3333, 0.2622], ["O", 0.5262, 0.6721, 0.7639], ["O", 0.1387, 0.8805, 0.8435], ["Dy", 0.3227, 0.3206, 0.6808], ["O", 0.428, 0.2787, 0.8478], ["Dy", 0.029, 0.2287, 0.7395], ["O", 0.895, 0.5511, 0.8505], ["O", 0.378, 0.9033, 0.8961], ["O", 0.5044, 0.8369, 0.7093], ["O", 0.1915, 0.6669, 0.7096], ["O", 0.1103, 0.2735, 0.9011], ["O", 0.013, 0.4093, 0.8159], ["Dy", 0.5531, 0.0103, 0.7423], ["O", 0.677, 0.0144, 0.782], ["O", 0.9027, 0.3726, 0.9067], ["Dy", 0.325, 0.0542, 0.8669], ["Dy", 0.2887, 0.3354, 0.8705], ["O", 0.8544, 0.6681, 0.6487], ["Dy", 0.9567, 0.7548, 0.871], ["O", 0.0112, 0.9684, 0.9048], ["Dy", 0.02, 0.5412, 0.7425], ["O", 0.1833, 0.3431, 0.6518], ["O", 0.9975, 0.7123, 0.9143], ["Dy", 0.2233, 0.8415, 0.8004], ["O", 0.1639, 0.5971, 0.8957], ["O", 0.0242, 0.6735, 0.781], ["O", 0.3443, 0.1788, 0.6522], ["Dy", 0.5088, 0.1677, 0.6761], ["O", 0.1804, 0.4761, 0.7606], ["O", 0.491, 0.1668, 0.7586], ["Dy", 0.1678, 0.156, 0.9354], ["O", 0.5229, 0.3577, 0.7069], ["Dy", 0.0253, 0.0064, 0.8118], ["Dy", 0.9958, 0.4294, 0.8619], ["Dy", 0.8232, 0.2335, 0.8009], ["O", 0.8267, 0.1817, 0.8506], ["O", 0.806, 0.6293, 0.9636], ["Dy", 0.4628, 0.4583, 0.7478], ["Dy", 0.4502, 0.2153, 0.8028], ["O", 0.5452, 0.8167, 0.8417], ["Dy", 0.6119, 0.0421, 0.8629], ["O", 0.0438, 0.8756, 0.7229], ["Dy", 0.101, 0.4338, 0.9296], ["O", 0.7352, 0.7289, 0.6982], ["O", 0.683, 0.3431, 0.8123], ["Dy", 0.3511, 0.673, 0.7411], ["O", 0.6621, 0.323, 0.9577], ["O", 0.6633, 0.5986, 0.8338], ["O", 0.8408, 0.1696, 0.6506], ["Dy", 0.6578, 0.4127, 0.8592], ["O", 0.0087, 0.4962, 0.6504], ["O", 0.4983, 0.9911, 0.9567], ["O", 0.8415, 0.8258, 0.7881], ["Dy", 0.3444, 0.698, 0.8677], ["Dy", 0.6381, 0.8157, 0.7985], ["Dy", 0.8288, 0.4968, 0.9299], ["O", 0.6728, 0.1831, 0.708], ["O", 0.2193, 0.2224, 0.7245], ["Dy", 0.543, 0.8359, 0.9311], ["O", 0.0094, 0.1744, 0.7872], ["O", 0.4676, 0.6613, 0.8973], ["O", 0.9946, 0.0224, 0.9644], ["Dy", 0.4931, 0.1634, 0.9313], ["O", 0.3684, 0.5216, 0.7071], ["O", 0.6893, 0.8242, 0.9595], ["Dy", 0.8282, 0.0035, 0.6757], ["O", 0.4322, 0.0225, 0.8305], ["Dy", 0.6819, 0.3452, 0.7393], ["O", 0.9937, 0.9908, 0.6534], ["Dy", 0.8073, 0.5859, 0.8006], ["O", 0.3631, 0.8451, 0.7667], ["O", 0.6724, 0.8492, 0.6487], ["O", 0.8701, 0.0198, 0.7237], ["Dy", 0.9329, 0.0802, 0.8779], ["Dy", 0.8479, 0.3319, 0.6777], ["Dy", 0.1734, 0.5062, 0.6763], ["O", 0.6869, 0.5295, 0.76], ["O", 0.7012, 0.9474, 0.8949], ["Dy", 0.3362, 0.8422, 0.6787], ["O", 0.5098, 0.5059, 0.6535], ["Dy", 0.2042, 0.7679, 0.9302], ["O", 0.4973, 0.0016, 0.6506], ["Dy", 0.6569, 0.7296, 0.8695], ["O", 0.3465, 0.1783, 0.9616], ["O", 0.3235, 0.6815, 0.9559], ["Dy", 0.1852, 0.3816, 0.803], ["Dy", 0.5325, 0.6947, 0.6782], ["O", 0.1354, 0.8636, 0.9617], ["O", 0.3289, 0.1889, 0.9031], ["O", 0.1711, 0.3313, 0.9608], ["Dy", 0.6993, 0.5272, 0.6779], ["O", 0.8699, 0.8901, 0.8506], ["O", 0.3631, 0.3459, 0.7863], ["Dy", 0.0113, 0.8273, 0.675], ["O", 0.0084, 0.5216, 0.9595], ["O", 0.7275, 0.5901, 0.8936], ["Dy", 0.2485, 0.0514, 0.739], ["O", 0.3688, 0.0097, 0.7083], ["O", 0.3513, 0.6782, 0.6517], ["Dy", 0.839, 0.8163, 0.7393], ["O", 0.1766, 0.8373, 0.6507], ["O", 0.0164, 0.3627, 0.7071], ["O", 0.1228, 0.1743, 0.845], ["O", 0.2096, 0.0204, 0.7873], ["O", 0.5839, 0.2034, 0.8859], ["O", 0.6807, 0.3455, 0.6515], ["Dy", 0.9071, 0.8282, 0.9415], ["O", 0.2558, 0.4919, 0.8472], ["O", 0.8457, 0.5022, 0.7085], ["O", 0.8579, 0.3364, 0.7589]]}, "structure_after_r2scan": {"lattice_angstrom": [[9.567, 5.524, 0.0], [-9.567, 5.524, 0.0], [0.0, 0.0, 45.947]], "sites_fractional": [["Ga", 0.0024, 0.5004, 0.6105], ["Ga", 0.1703, 0.834, 0.6101], ["Ga", 0.0015, 0.0002, 0.6114], ["Ga", 0.1683, 0.3324, 0.6111], ["Ga", 0.3378, 0.668, 0.6106], ["Ga", 0.3344, 0.1659, 0.6113], ["Ga", 0.5021, 0.4998, 0.6122], ["Ga", 0.6688, 0.8349, 0.6091], ["Ga", 0.5015, 0.9986, 0.6105], ["Ga", 0.6701, 0.3351, 0.6103], ["Ga", 0.8368, 0.6666, 0.6091], ["Ga", 0.8358, 0.1676, 0.6097], ["N", 0.1702, 0.6669, 0.5968], ["N", 0.3355, 0.0012, 0.5965], ["N", 0.1678, 0.1656, 0.5973], ["N", 0.3366, 0.5003, 0.5973], ["N", 0.5014, 0.8334, 0.596], ["N", 0.5021, 0.3343, 0.5973], ["N", 0.6677, 0.6657, 0.5968], ["N", 0.8371, 0.0013, 0.5963], ["N", 0.6679, 0.1671, 0.5968], ["N", 0.8361, 0.4993, 0.596], ["N", 0.0036, 0.8356, 0.5966], ["N", 0.0033, 0.3338, 0.5964], ["Ga", 0.1672, 0.6666, 0.5544], ["Ga", 0.3337, 0.0005, 0.5543], ["Ga", 0.1667, 0.1665, 0.5547], ["Ga", 0.334, 0.5001, 0.5547], ["Ga", 0.4998, 0.8334, 0.554], ["Ga", 0.5002, 0.3337, 0.5547], ["Ga", 0.6662, 0.6659, 0.5544], ["Ga", 0.8343, 0.0004, 0.5541], ["Ga", 0.6666, 0.1667, 0.5543], ["Ga", 0.8338, 0.4995, 0.554], ["Ga", 0.0008, 0.8342, 0.5542], ["Ga", 0.0008, 0.3335, 0.5543], ["N", 0.0, 0.5, 0.5402], ["N", 0.1667, 0.8333, 0.5402], ["N", 0.0, 0.0, 0.5402], ["N", 0.1667, 0.3333, 0.5402], ["N", 0.3333, 0.6667, 0.5402], ["N", 0.3333, 0.1667, 0.5402], ["N", 0.5, 0.5, 0.5402], ["N", 0.6667, 0.8333, 0.5402], ["N", 0.5, 0.0, 0.5402], ["N", 0.6667, 0.3333, 0.5402], ["N", 0.8333, 0.6667, 0.5402], ["N", 0.8333, 0.1667, 0.5402], ["Ga", 0.0, 0.5, 0.4976], ["Ga", 0.1667, 0.8333, 0.4976], ["Ga", 0.0, 0.0, 0.4976], ["Ga", 0.1667, 0.3333, 0.4976], ["Ga", 0.3333, 0.6667, 0.4976], ["Ga", 0.3333, 0.1667, 0.4976], ["Ga", 0.5, 0.5, 0.4976], ["Ga", 0.6667, 0.8333, 0.4976], ["Ga", 0.5, 0.0, 0.4976], ["Ga", 0.6667, 0.3333, 0.4976], ["Ga", 0.8333, 0.6667, 0.4976], ["Ga", 0.8333, 0.1667, 0.4976], ["N", 0.1667, 0.6667, 0.4837], ["N", 0.3333, 1.0, 0.4837], ["N", 0.1667, 0.1667, 0.4837], ["N", 0.3333, 0.5, 0.4837], ["N", 0.5, 0.8333, 0.4837], ["N", 0.5, 0.3333, 0.4837], ["N", 0.6667, 0.6667, 0.4837], ["N", 0.8333, 1.0, 0.4837], ["N", 0.6667, 0.1667, 0.4837], ["N", 0.8333, 0.5, 0.4837], ["N", 0.0, 0.8333, 0.4837], ["N", 1.0, 0.3333, 0.4837], ["Ga", 0.1667, 0.6667, 0.4411], ["Ga", 0.3333, 1.0, 0.4411], ["Ga", 0.1667, 0.1667, 0.4411], ["Ga", 0.3333, 0.5, 0.4411], ["Ga", 0.5, 0.8333, 0.4411], ["Ga", 0.5, 0.3333, 0.4411], ["Ga", 0.6667, 0.6667, 0.4411], ["Ga", 0.8333, 1.0, 0.4411], ["Ga", 0.6667, 0.1667, 0.4411], ["Ga", 0.8333, 0.5, 0.4411], ["Ga", 0.0, 0.8333, 0.4411], ["Ga", 1.0, 0.3333, 0.4411], ["N", 0.0, 0.5, 0.4271], ["N", 0.1667, 0.8333, 0.4271], ["N", 0.0, 0.0, 0.4271], ["N", 0.1667, 0.3333, 0.4271], ["N", 0.3333, 0.6667, 0.4271], ["N", 0.3333, 0.1667, 0.4271], ["N", 0.5, 0.5, 0.4271], ["N", 0.6667, 0.8333, 0.4271], ["N", 0.5, 0.0, 0.4271], ["N", 0.6667, 0.3333, 0.4271], ["N", 0.8333, 0.6667, 0.4271], ["N", 0.8333, 0.1667, 0.4271], ["Ga", 0.0, 0.5, 0.3845], ["Ga", 0.1667, 0.8333, 0.3845], ["Ga", 0.0, 0.0, 0.3845], ["Ga", 0.1667, 0.3333, 0.3845], ["Ga", 0.3333, 0.6667, 0.3845], ["Ga", 0.3333, 0.1667, 0.3845], ["Ga", 0.5, 0.5, 0.3845], ["Ga", 0.6667, 0.8333, 0.3845], ["Ga", 0.5, 0.0, 0.3845], ["Ga", 0.6667, 0.3333, 0.3845], ["Ga", 0.8333, 0.6667, 0.3845], ["Ga", 0.8333, 0.1667, 0.3845], ["N", 0.1667, 0.6667, 0.3706], ["N", 0.3333, 1.0, 0.3706], ["N", 0.1667, 0.1667, 0.3706], ["N", 0.3333, 0.5, 0.3706], ["N", 0.5, 0.8333, 0.3706], ["N", 0.5, 0.3333, 0.3706], ["N", 0.6667, 0.6667, 0.3706], ["N", 0.8333, 1.0, 0.3706], ["N", 0.6667, 0.1667, 0.3706], ["N", 0.8333, 0.5, 0.3706], ["N", 0.0, 0.8333, 0.3706], ["N", 1.0, 0.3333, 0.3706], ["H", 0.3333, 1.0, 0.3484], ["H", 0.1667, 0.1667, 0.3484], ["H", 0.3333, 0.5, 0.3484], ["H", 0.5, 0.8333, 0.3484], ["H", 0.6667, 0.6667, 0.3484], ["H", 0.6667, 0.1667, 0.3484], ["H", 0.8333, 0.5, 0.3484], ["H", 0.0, 0.8333, 0.3484], ["H", 1.0, 0.3333, 0.3484], ["Ga", 0.9995, 0.5061, 0.9981], ["Ga", 0.1598, 0.8391, 0.9989], ["Ga", 0.9992, 0.0029, 0.0026], ["Ga", 0.1661, 0.3307, 0.9989], ["Ga", 0.3296, 0.6706, 0.9961], ["Ga", 0.3323, 0.1658, 0.0], ["Ga", 0.4984, 0.5008, 0.0066], ["Ga", 0.668, 0.8318, 0.9983], ["Ga", 0.4963, 0.9961, 0.9968], ["Ga", 0.6659, 0.3346, 0.997], ["Ga", 0.8276, 0.6582, 0.0016], ["Ga", 0.8316, 0.1669, 0.007], ["N", 0.1659, 0.6712, 0.0128], ["N", 0.3338, 0.9995, 0.0135], ["N", 0.1684, 0.1688, 0.0151], ["N", 0.3306, 0.5032, 0.0127], ["N", 0.4999, 0.8322, 0.0121], ["N", 0.5013, 0.3346, 0.0138], ["N", 0.6645, 0.667, 0.0151], ["N", 0.8285, 0.999, 0.0152], ["N", 0.662, 0.1654, 0.0127], ["N", 0.8307, 0.4932, 0.0144], ["N", 0.9919, 0.831, 0.0151], ["N", 0.0003, 0.3364, 0.0131], ["Ga", 0.1669, 0.668, 0.0553], ["Ga", 0.3332, 0.9991, 0.0557], ["Ga", 0.1676, 0.1673, 0.0568], ["Ga", 0.3315, 0.5013, 0.0563], ["Ga", 0.4995, 0.8331, 0.055], ["Ga", 0.5005, 0.3321, 0.0567], ["Ga", 0.668, 0.6684, 0.0574], ["Ga", 0.8324, 0.9982, 0.0575], ["Ga", 0.6635, 0.1661, 0.0562], ["Ga", 0.8332, 0.4985, 0.0563], ["Ga", 0.9997, 0.8327, 0.0568], ["Ga", 0.0017, 0.3359, 0.0565], ["N", 0.0, 0.5, 0.0705], ["N", 0.1667, 0.8333, 0.0705], ["N", 0.0, 0.0, 0.0705], ["N", 0.1667, 0.3333, 0.0705], ["N", 0.3333, 0.6667, 0.0705], ["N", 0.3333, 0.1667, 0.0705], ["N", 0.5, 0.5, 0.0705], ["N", 0.6667, 0.8333, 0.0705], ["N", 0.5, 0.0, 0.0705], ["N", 0.6667, 0.3333, 0.0705], ["N", 0.8333, 0.6667, 0.0705], ["N", 0.8333, 0.1667, 0.0705], ["Ga", 0.0, 0.5, 0.113], ["Ga", 0.1667, 0.8333, 0.113], ["Ga", 0.0, 0.0, 0.113], ["Ga", 0.1667, 0.3333, 0.113], ["Ga", 0.3333, 0.6667, 0.113], ["Ga", 0.3333, 0.1667, 0.113], ["Ga", 0.5, 0.5, 0.113], ["Ga", 0.6667, 0.8333, 0.113], ["Ga", 0.5, 0.0, 0.113], ["Ga", 0.6667, 0.3333, 0.113], ["Ga", 0.8333, 0.6667, 0.113], ["Ga", 0.8333, 0.1667, 0.113], ["N", 0.1667, 0.6667, 0.127], ["N", 0.3333, 1.0, 0.127], ["N", 0.1667, 0.1667, 0.127], ["N", 0.3333, 0.5, 0.127], ["N", 0.5, 0.8333, 0.127], ["N", 0.5, 0.3333, 0.127], ["N", 0.6667, 0.6667, 0.127], ["N", 0.8333, 1.0, 0.127], ["N", 0.6667, 0.1667, 0.127], ["N", 0.8333, 0.5, 0.127], ["N", 0.0, 0.8333, 0.127], ["N", 1.0, 0.3333, 0.127], ["Ga", 0.1667, 0.6667, 0.1696], ["Ga", 0.3333, 1.0, 0.1696], ["Ga", 0.1667, 0.1667, 0.1696], ["Ga", 0.3333, 0.5, 0.1696], ["Ga", 0.5, 0.8333, 0.1696], ["Ga", 0.5, 0.3333, 0.1696], ["Ga", 0.6667, 0.6667, 0.1696], ["Ga", 0.8333, 1.0, 0.1696], ["Ga", 0.6667, 0.1667, 0.1696], ["Ga", 0.8333, 0.5, 0.1696], ["Ga", 0.0, 0.8333, 0.1696], ["Ga", 1.0, 0.3333, 0.1696], ["N", 0.0, 0.5, 0.1835], ["N", 0.1667, 0.8333, 0.1835], ["N", 0.0, 0.0, 0.1835], ["N", 0.1667, 0.3333, 0.1835], ["N", 0.3333, 0.6667, 0.1835], ["N", 0.3333, 0.1667, 0.1835], ["N", 0.5, 0.5, 0.1835], ["N", 0.6667, 0.8333, 0.1835], ["N", 0.5, 0.0, 0.1835], ["N", 0.6667, 0.3333, 0.1835], ["N", 0.8333, 0.6667, 0.1835], ["N", 0.8333, 0.1667, 0.1835], ["Ga", 0.0, 0.5, 0.2261], ["Ga", 0.1667, 0.8333, 0.2261], ["Ga", 0.0, 0.0, 0.2261], ["Ga", 0.1667, 0.3333, 0.2261], ["Ga", 0.3333, 0.6667, 0.2261], ["Ga", 0.3333, 0.1667, 0.2261], ["Ga", 0.5, 0.5, 0.2261], ["Ga", 0.6667, 0.8333, 0.2261], ["Ga", 0.5, 0.0, 0.2261], ["Ga", 0.6667, 0.3333, 0.2261], ["Ga", 0.8333, 0.6667, 0.2261], ["Ga", 0.8333, 0.1667, 0.2261], ["N", 0.1667, 0.6667, 0.24], ["N", 0.3333, 1.0, 0.24], ["N", 0.1667, 0.1667, 0.24], ["N", 0.3333, 0.5, 0.24], ["N", 0.5, 0.8333, 0.24], ["N", 0.5, 0.3333, 0.24], ["N", 0.6667, 0.6667, 0.24], ["N", 0.8333, 1.0, 0.24], ["N", 0.6667, 0.1667, 0.24], ["N", 0.8333, 0.5, 0.24], ["N", 0.0, 0.8333, 0.24], ["N", 1.0, 0.3333, 0.24], ["H", 0.3333, 1.0, 0.2622], ["H", 0.1667, 0.1667, 0.2622], ["H", 0.3333, 0.5, 0.2622], ["H", 0.5, 0.8333, 0.2622], ["H", 0.6667, 0.6667, 0.2622], ["H", 0.6667, 0.1667, 0.2622], ["H", 0.8333, 0.5, 0.2622], ["H", 0.0, 0.8333, 0.2622], ["H", 1.0, 0.3333, 0.2622], ["O", 0.5114, 0.6552, 0.7654], ["O", 0.1254, 0.8772, 0.8423], ["Dy", 0.3215, 0.3149, 0.6807], ["O", 0.416, 0.2666, 0.8472], ["Dy", 0.0289, 0.2231, 0.7395], ["O", 0.8868, 0.5457, 0.849], ["O", 0.3628, 0.8869, 0.8955], ["O", 0.4956, 0.8263, 0.7097], ["O", 0.1847, 0.6551, 0.7095], ["O", 0.0971, 0.26, 0.9005], ["O", 0.0022, 0.3962, 0.815], ["Dy", 0.5476, 0.9992, 0.7424], ["O", 0.6689, 0.9941, 0.7815], ["O", 0.8852, 0.3622, 0.9054], ["Dy", 0.318, 0.0427, 0.8673], ["Dy", 0.276, 0.322, 0.8701], ["O", 0.8495, 0.663, 0.6485], ["Dy", 0.9467, 0.7487, 0.8704], ["O", 0.0007, 0.9582, 0.9034], ["Dy", 0.013, 0.5305, 0.7427], ["O", 0.1836, 0.3382, 0.651], ["O", 0.9881, 0.7045, 0.9135], ["Dy", 0.2138, 0.8309, 0.8002], ["O", 0.1513, 0.5819, 0.8953], ["O", 0.0156, 0.6625, 0.7804], ["O", 0.3434, 0.175, 0.6513], ["Dy", 0.5056, 0.1604, 0.6759], ["O", 0.1728, 0.4614, 0.7602], ["O", 0.4842, 0.1546, 0.7583], ["Dy", 0.1596, 0.1489, 0.9349], ["O", 0.5194, 0.349, 0.7063], ["Dy", 0.018, 0.9943, 0.8118], ["Dy", 0.9841, 0.4209, 0.8606], ["Dy", 0.815, 0.217, 0.8], ["O", 0.8147, 0.1715, 0.8498], ["O", 0.7992, 0.6245, 0.9632], ["Dy", 0.4522, 0.4451, 0.7481], ["Dy", 0.4397, 0.2009, 0.8026], ["O", 0.5346, 0.803, 0.8417], ["Dy", 0.6006, 0.0288, 0.8617], ["O", 0.0423, 0.8728, 0.7219], ["Dy", 0.0801, 0.4162, 0.9282], ["O", 0.735, 0.7253, 0.6982], ["O", 0.6725, 0.3313, 0.8126], ["Dy", 0.3431, 0.6629, 0.7417], ["O", 0.6558, 0.319, 0.9571], ["O", 0.6521, 0.5906, 0.8334], ["O", 0.8372, 0.1662, 0.6497], ["Dy", 0.6462, 0.401, 0.8581], ["O", 0.0068, 0.4898, 0.6502], ["O", 0.4988, 0.9911, 0.9563], ["O", 0.8365, 0.8106, 0.7877], ["Dy", 0.3356, 0.6861, 0.8679], ["Dy", 0.6328, 0.7967, 0.7995], ["Dy", 0.8171, 0.4926, 0.9287], ["O", 0.6679, 0.1727, 0.7073], ["O", 0.2163, 0.2141, 0.7235], ["Dy", 0.5354, 0.8307, 0.931], ["O", 0.9978, 0.1612, 0.7869], ["O", 0.4598, 0.6543, 0.8977], ["O", 0.9871, 0.0169, 0.9639], ["Dy", 0.4862, 0.1575, 0.9312], ["O", 0.3648, 0.5148, 0.7068], ["O", 0.6846, 0.8206, 0.9589], ["Dy", 0.8256, 0.0024, 0.6752], ["O", 0.4197, 0.0082, 0.8299], ["Dy", 0.6744, 0.3334, 0.7394], ["O", 0.9887, 0.9873, 0.6524], ["Dy", 0.7997, 0.577, 0.8003], ["O", 0.349, 0.8376, 0.7651], ["O", 0.6691, 0.8451, 0.6487], ["O", 0.8709, 0.0164, 0.7227], ["Dy", 0.9207, 0.0708, 0.877], ["Dy", 0.8441, 0.3261, 0.6781], ["Dy", 0.1706, 0.498, 0.6764], ["O", 0.6719, 0.5106, 0.7607], ["O", 0.6905, 0.9378, 0.894], ["Dy", 0.3282, 0.8332, 0.6791], ["O", 0.5089, 0.5026, 0.6534], ["Dy", 0.1923, 0.7526, 0.9298], ["O", 0.4896, 0.9926, 0.6502], ["Dy", 0.6472, 0.7196, 0.87], ["O", 0.3406, 0.1754, 0.961], ["O", 0.3237, 0.6835, 0.956], ["Dy", 0.1746, 0.366, 0.8034], ["Dy", 0.5304, 0.6903, 0.6789], ["O", 0.1298, 0.8586, 0.9606], ["O", 0.3184, 0.1797, 0.9025], ["O", 0.1626, 0.3254, 0.9598], ["Dy", 0.697, 0.522, 0.6787], ["O", 0.857, 0.881, 0.8495], ["O", 0.3466, 0.3243, 0.7852], ["Dy", 0.0066, 0.8252, 0.6744], ["O", 0.0031, 0.5189, 0.9583], ["O", 0.7178, 0.5783, 0.8929], ["Dy", 0.2461, 0.0437, 0.7389], ["O", 0.3647, 0.0036, 0.7075], ["O", 0.3488, 0.6724, 0.6516], ["Dy", 0.8418, 0.819, 0.7388], ["O", 0.1714, 0.8325, 0.6503], ["O", 0.0123, 0.3513, 0.7064], ["O", 0.1095, 0.169, 0.8438], ["O", 0.2004, 0.0076, 0.7866], ["O", 0.5641, 0.1849, 0.8845], ["O", 0.6784, 0.3416, 0.6513], ["Dy", 0.9012, 0.8236, 0.9411], ["O", 0.2453, 0.4817, 0.847], ["O", 0.8401, 0.4918, 0.7089], ["O", 0.8506, 0.3224, 0.7581]]}, "definitions": "The barrier for holes is the channel's valence edge less the insulator's, and that for electrons is the insulator's conduction edge less the channel's. By our own rule, the glass's valence edge passes over one filled level for every 20 anions, which in oxides usually puts it 0.2 to 0.7 eV under the highest, and with nitrogen can put it further. Its conduction edge passes over up to as many empty levels that are spread over fewer than ten atoms.", "run_times": ["r²SCAN and HSE06 on the channel's crystal in our DFT code (4 atoms): 11 s on 16 vCPUs (Intel Xeon).", "melt, quench and vibrations of the glass with PET-MAD, 6 runs (95 atoms): 777 to 1,627 s each on 4 vCPUs (Intel Xeon).", "r²SCAN relaxation of the glass in our DFT code, 6 runs (95 atoms): 201 to 545 s each on 16 vCPUs (AMD EPYC, Intel Xeon).", "levels of the glass in our DFT code, once with HSE06 and twice with dielectric-dependent PBE0, 6 runs (95 atoms): 200 to 329 s each on 16 vCPUs (AMD EPYC).", "melt and quench of the insulator on the channel with PET-MAD, 10 runs (277 atoms): 1,134 to 7,802 s each on 16 vCPUs (AMD EPYC).", "r²SCAN relaxation of the stack in our DFT code, 10 runs (367 atoms): 356 to 1,634 s each on 16 vCPUs (AMD EPYC, Intel Xeon)."]}